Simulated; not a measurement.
{"formula": "ZrTiCo2Sb2", "space_group": "Pm", "property": "Mössbauer parameters", "of": {"nucleus": "121Sb"}, "method": {"name": "r²SCAN", "program": "dft", "known_error": "In our tests its isomer shifts missed 16 measured ones by 0.5 mm/s on average, and its quadrupole couplings missed 83 measured ones of various elements, three of them Sb's, by 10% in the median."}, "notes": ["The parameters are for atoms at rest. Velocities are for the γ ray of 37.13 keV. The coupling is eQVzz, for the ground level's tabulated quadrupole moment Q of −543 mb (Stone, IAEA, INDC(NDS)-0833, 2021). A site's number counts its element's sites in the structure's order.", "The isomer shift is against InSb, from the density at the nucleus by a straight line that is fitted to the measured shifts of 16 sites. In our tests that line put InSb itself at +0.47 mm/s, and not at zero. How well it ranks similar crystals hasn't been tested.", "Spin–orbit coupling is left out, which can move the gradients at and beside Sb. In our tests it moved some heavy elements' by next to nothing, and Bi's in Bi₂Se₃ by over half.", "Where the asymmetry is near 1, the signs and Vzz's axis say little.", "The remaining notes are on the crystal's structure and ground state.", "r²SCAN puts the magnetic metals Cr, Fe and Co too low in energy beside many of their compounds, so one that has been made can seem unstable, most of all where that element is among its competing phases."], "caution": "The crystal's structure or ground state is in some doubt; see the notes after the results.", "structure": {"cell": {"a": 8.437, "b": 4.217, "c": 12.649, "beta": 109.44}, "sites": [["Zr", "1a", 0, 0, 0], ["Zr", "1a", 0.2504, 0, 0.5011], ["Zr", "1a", 0.501, 0, 0.0018], ["Zr", "1b", 0.3755, 0.5, 0.2513], ["Ti", "1a", 0.7531, 0, 0.5036], ["Ti", "1b", 0.1244, 0.5, 0.75], ["Ti", "1b", 0.6268, 0.5, 0.7515], ["Ti", "1b", 0.8774, 0.5, 0.2538], ["Co", "1a", 0.06, 0, 0.6284], ["Co", "1a", 0.3136, 0, 0.1259], ["Co", "1a", 0.569, 0, 0.628], ["Co", "1a", 0.8143, 0, 0.1306], ["Co", "1b", 0.1811, 0.5, 0.3751], ["Co", "1b", 0.4369, 0.5, 0.8709], ["Co", "1b", 0.695, 0.5, 0.3806], ["Co", "1b", 0.9343, 0.5, 0.8706], ["Sb", "1a", 0.12, 0, 0.2513], ["Sb", "1a", 0.3756, 0, 0.75], ["Sb", "1a", 0.6344, 0, 0.2569], ["Sb", "1a", 0.8742, 0, 0.7485], ["Sb", "1b", 0.2483, 0.5, 0.9961], ["Sb", "1b", 0.5089, 0.5, 0.505], ["Sb", "1b", 0.7507, 0.5, 0.0016], ["Sb", "1b", 0.9969, 0.5, 0.5039]], "relaxed_in": "r²SCAN", "starting_structure": "a calculated one from the Open Quantum Materials Database"}, "values": {"sites": {"Sb1": {"isomer_shift_mm_per_s": 2.95, "quadrupole_coupling_mm_per_s": 1.73, "Vzz_1e21_V_per_m2": -3.94, "asymmetry": 0.28, "Vzz_axis": "at 27° to its shortest bond (to Co)"}, "Sb2": {"isomer_shift_mm_per_s": 2.91, "quadrupole_coupling_mm_per_s": 2.18, "Vzz_1e21_V_per_m2": -4.98, "asymmetry": 0.56, "Vzz_axis": "at 56° to its shortest bond (to Co)"}, "Sb3": {"isomer_shift_mm_per_s": 2.89, "quadrupole_coupling_mm_per_s": -1.49, "Vzz_1e21_V_per_m2": 3.41, "asymmetry": 0.43, "Vzz_axis": "towards a neighbouring Co"}, "Sb4": {"isomer_shift_mm_per_s": 3.0, "quadrupole_coupling_mm_per_s": -1.41, "Vzz_1e21_V_per_m2": 3.21, "asymmetry": 0.82, "Vzz_axis": "along b"}, "Sb5": {"isomer_shift_mm_per_s": 2.86, "quadrupole_coupling_mm_per_s": -1.27, "Vzz_1e21_V_per_m2": 2.89, "asymmetry": 0.53, "Vzz_axis": "at 54° to its shortest bond (to Co)"}, "Sb6": {"isomer_shift_mm_per_s": 2.83, "quadrupole_coupling_mm_per_s": -1.87, "Vzz_1e21_V_per_m2": 4.28, "asymmetry": 0.02, "Vzz_axis": "towards a neighbouring Co"}, "Sb7": {"isomer_shift_mm_per_s": 2.8, "quadrupole_coupling_mm_per_s": -2.36, "Vzz_1e21_V_per_m2": 5.38, "asymmetry": 0.07, "Vzz_axis": "at 54° to its shortest bond (to Co)"}, "Sb8": {"isomer_shift_mm_per_s": 2.94, "quadrupole_coupling_mm_per_s": 1.42, "Vzz_1e21_V_per_m2": -3.23, "asymmetry": 0.94, "Vzz_axis": "towards a neighbouring Co"}}, "mean_isomer_shift_mm_per_s": 2.9}, "ground_state": {"method": "r²SCAN", "program": "dft", "energy_above_hull_meV_per_atom": 14, "magnetic_order": "none"}, "notes_on_the_results": {"notes": ["By Löwdin's projections, Sb2's valence shell holds 1.52 s and 3.82 p electrons, of which the p orbital along the axis of Vzz holds 1.27 electrons, and the two across it 1.28 each on average; Sb6's valence shell holds 1.52 s and 3.81 p electrons, of which the p orbital along the axis of Vzz holds 1.26 electrons, and the two across it 1.28 each on average; Sb7's valence shell holds 1.50 s and 3.79 p electrons, of which the p orbital along the axis of Vzz holds 1.27 electrons, and the two across it 1.26 each on average. These counts move charge from anions to cations, so they compare only between sites with like neighbours, and to about 0.03 electron. In our tests an imbalance of under 0.2 electron followed the gradient poorly. In a few test crystals an s electron was worth about −19 mm/s of shift, and a p electron +1.", "The remaining notes are on the crystal's structure and ground state.", "Without spin–orbit coupling, a narrow gap in r²SCAN of a compound of Sb, Te, Hg or Tl can be too wide as well as too narrow."]}, "run_times": {"this_property": ["r²SCAN single point with electric field gradients (24 atoms, 100 k-points): 53 s on 16 vCPUs (AMD EPYC).", "r²SCAN single point (24 atoms, 100 k-points): 70 s on 16 vCPUs (AMD EPYC).", "Together these used 33 vCPU-minutes."]}}